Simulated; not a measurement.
{"formula": "CeNi2P2", "space_group": "I4/mmm", "property": "orbital make-up of the electronic states", "method": {"name": "r²SCAN, with Löwdin's projections of the states", "program": "our DFT code", "known_error": "In our tests on 61 crystals, our DFT code and VASP agreed within 0.05 eV on a centre and 1 point on a share nine times in ten, but another choice of orbitals often changes a share by 10 to 60% of itself, and typically moves a centre by 0.1 eV, or by 0.3 for an early metal's d and 0.7 for a metal's p."}, "notes": ["Our DFT code projects the states on free atoms' orbitals, made orthogonal by Löwdin's method, and our own script averages over energy, so counts and shares are approximate.", "A shell's centre is the mean energy of the middle 80% of its filled states, over all its element's atoms, and its marks are the means around their 10% and 90% points. Its count includes its share of the bonds, so a formally empty shell has one too.", "Energies are from the Fermi level, and states are counted down to −12 eV, or −17 for Ce 5d and P 3p. A shell may have gaps between its marks, so its centre is a mean and needn't be a level. Weight in a distant band can pull a mark far out, and the centre too.", "Densities of states are of both spins, and are converged to about 5%, except beside narrow peaks and in dips. Those at the Fermi level are averaged over about 0.1 eV, so beside a steep edge they take in its tail.", "The rest of the states lies in shells that aren't named, such as most elements' outer s, or in no orbital, as between the atoms. Most metals' empty p shells aren't projected on, so their neighbours' counts and shares take in part of that weight.", "The d shell of Ce is wide enough to take in part of the neighbours' states, so its weight in the filled states and at the Fermi level can be too high.", "These states are calculated without spin–orbit coupling, which would split Ce 4f.", "The remaining notes are on the crystal's structure and ground state.", "A real form can lie above another if it is made at high pressure or temperature. DFT can also misrank two forms, as r²SCAN puts rutile above anatase, and hcp Co above bcc.", "r²SCAN leaves the 4f electron of trivalent Ce at the Fermi level, which can make an insulator a metal. A partly filled 4f shell has several states in r²SCAN, and a calculation can end in one that is up to 0.1 eV per atom above the lowest.", "r²SCAN can give a metal moments that are too large, or that the real one lacks, and can choose the wrong order."], "caution": "The crystal's structure or ground state is in some doubt; see the notes after the results.", "structure": {"cell": {"a": 3.906, "c": 9.677}, "sites": [["Ce", "2a", 0, 0, 0], ["Ni", "4d", 0, 0.5, 0.25], ["P", "4e", 0, 0, 0.37]], "relaxed_in": "r²SCAN", "starting_structure": "a calculated one from the Materials Project"}, "values": {"filled_shells": {"Ce 5d": {"electrons_per_atom": 2.5, "centre_eV": null, "lower_mark_eV": null, "upper_mark_eV": -0.6}, "Ce 4f": {"electrons_per_atom": 1.1, "centre_eV": -0.58, "lower_mark_eV": -3.1, "upper_mark_eV": -0.1}, "Ni 3d": {"electrons_per_atom": 8.9, "centre_eV": -2.38, "lower_mark_eV": -4.5, "upper_mark_eV": -0.8}, "P 3p": {"electrons_per_atom": 3.6, "centre_eV": -4.78, "lower_mark_eV": -6.8, "upper_mark_eV": -1.6}}, "states_at_the_fermi_level_per_eV_per_atom": 0.46, "mean_states_per_eV_per_atom_in_ranges_from_the_fermi_level": {"−1.5 to 0 eV": 0.86, "−0.3 to 0 eV": 0.6, "0 to 0.3 eV": 0.4, "0 to 1.5 eV": 1.8}, "shares_at_the_fermi_level_percent": {"Ce 4f": 42, "Ni 3d": 28, "P 3p": 14, "Ce 5d": 11, "the rest": 4}, "states_at_the_fermi_level_per_eV_per_atom_of_its_element": {"Ce 5d": 0.26, "Ce 4f": 0.97, "Ni 3d": 0.33, "P 3p": 0.16}}, "ground_state": {"method": "r²SCAN", "program": "our DFT code", "energy_above_hull_meV_per_atom": 35, "magnetic_order": "antiferromagnetic"}, "notes_on_the_results": {"notes": ["Part of Ce 5d lies far down, among the s bands, which pull its lower mark down to −10.3 eV, and can pull its centre too, which comes out at −3.61 eV, so neither is given as a value.", "Within 1.5 eV of the Fermi level the density of states, per eV and atom and averaged over about 0.1 eV, is highest (4.43) at +1.30 eV. It stays above half of that from +1.07 to +1.43 eV. Within 1.5 eV of the Fermi level it is lowest (0.40) at +0.15 eV.", "The remaining notes are on the crystal's structure and ground state.", "The crystal lies 35 meV per atom above another structure of this formula, one built by analogy with a form of ThNi₂P₂, in space group Pnma."]}, "run_times": {"this_property": ["Our DFT code, r²SCAN single point with density of states (10 atoms, 448 k-points, 2,352-point k-mesh for the density of states, spin-polarised): 79 s on 16 vCPUs (AMD EPYC)."]}}